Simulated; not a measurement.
{"formula": "ZrPt3", "space_group": "P6_3/mmc", "property": "surface energy and work function", "of": {"face": "(0 0 0 1)", "terminations": ["ZrPt3, with ZrPt3 at 2.32 Å beneath it as cut", "ZrPt3, with ZrPt3 at 2.32 Å beneath it as cut"]}, "method": {"name": "r²SCAN on a slab", "program": "dft", "known_error": "In our r²SCAN tests, work functions were 0.2 eV too low on average and up to 0.7 (37 faces of 16 crystals), and five elements' mean surface energies within 21% of measurement; compounds' are untested."}, "notes": ["The surface stress is rough: in our test on one face of a metal, it went from 0.8 to 1.9 N/m with the mesh and the thickness.", "The slab's two sides end in the same planes, but their atoms may lie differently, so its energy and stress are their means, and any pair of numbers has one for each.", "The slab is bare and stoichiometric. A learned potential (PET-OMat) chose its cut and starting positions, from which r²SCAN relaxed it, with its middle held. A reconstruction may have been missed, and no other thickness was tried.", "The values leave out spin–orbit coupling."], "structure": {"cell": {"a": 5.688, "c": 9.296}, "sites": [["Zr", "2a", 0, 0, 0], ["Zr", "2c", "1/3", "2/3", 0.25], ["Pt", "6g", 0.5, 0, 0], ["Pt", "6h", 0.8298, 0.6596, 0.25]], "relaxed_in": "r²SCAN", "starting_structure": "a calculated one from the Materials Project", "slab": {"atoms": 32, "thickness_A": 18.6, "surface_cell": {"a": 5.69, "b": 5.69, "gamma": 120.0}}}, "values": {"mean_surface_energy_J_per_m2": 1.9, "work_function_eV": [4.96, 5.08], "mean_tensile_surface_stress_averaged_over_directions_N_per_m": 3.3, "outer_atoms_move_out_from_slab_middle_A": [{"Zr": -0.05, "Pt": -0.03}, {"Zr": -0.13, "Pt": 0.0}]}, "ground_state": {"method": "r²SCAN", "program": "dft", "energy_above_hull_meV_per_atom": 0, "magnetic_order": "none"}, "notes_on_the_results": {"notes": ["The cut breaks 21.4 Pt–Pt (2.84 Å) and 21.4 Zr–Pt (2.85 to 2.87 Å) bonds per nm², for the two new faces together."]}, "run_times": {"this_property": ["The learned potential PET-OMat, first guess at the structure, which DFT may not use (16 atoms): 5 s on 4 vCPUs (AMD EPYC).", "The learned potential PET-OMat, screening and relaxations of candidate slabs, 3 runs (at most 112 atoms): from 48 s (1 face) to 85 s (13 faces) on 16 vCPUs, summing to 3.1 min.", "r²SCAN relaxation in a fixed cell, 4 runs (cell with vacuum): from 44 s (32 atoms, 49 k-points, 6 steps) to 12 min (96 atoms, 14 k-points, 6 steps) on 16 vCPUs (Intel Xeon), summing to 18 min.", "r²SCAN single point, 8 runs: from 17 s (16 atoms, 700 k-points) to 5.3 min (96 atoms, 30 k-points, cell with vacuum) on 16 vCPUs (Intel Xeon), summing to 17 min.", "Together these used 10 vCPU-hours.", "These runs were for 4 cuts of its faces together."]}}